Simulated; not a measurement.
{"molecule": "SnMe3(CH2tBu)", "what": "The cross section and rate for the ionisation of trimethyl(neopentyl)tin by electrons, with its polarisability, in the gas", "formula": "C8H20Sn", "ligands": {"Me": "methyl", "CH2tBu": "neopentyl"}, "about": "Each species is calculated as one molecule in vacuum, in its lowest form found. Molecules are chosen to fill series, and some have never been made.", "series": ["The ions of MMe3(CH2tBu), in the gas", "The ions of SnMe3X, in the gas"], "method": {"structure": "The lowest form found of the neutral, a singlet, from starts that the learned potential OrbMol-v2 proposed. It was relaxed in ωB97X-D3(BJ), in PySCF.", "cross_section": "The binary-encounter-Bethe (BEB) model of Kim and Rudd (Phys. Rev. A 50, 3954), a formula with no fitted constant, on the binding and kinetic energies of Hartree–Fock orbitals from PySCF 2.15.1. Those are in def2-TZVP. The level with the largest share (96%) of the orbital that ωB97X-D3(BJ)'s ion lacks is moved to ωB97M-V's vertical ionisation energy, as is any that lies above that, and the others keep Hartree–Fock's energies, which are often too deep. The rates depend strongly on those levels, so they're rougher than the peak. It's the total over all the ions that a collision gives, but leaves out excitation followed by autoionisation. Orbitals of like energies are listed together. Atoms beyond Ne have that basis uncontracted, and SBKJC core potentials, after Huo and Kim (Chem. Phys. Lett. 319, 576). Ionisation from those cores is left out.", "on_G₀W₀'s_levels": "The same sum, on ωB97X-D3(BJ)'s orbitals in that basis, with their binding energies from PySCF's G₀W₀ (density-fitted, by analytic continuation), and with no level moved. Each estimates a band of the photoelectron spectrum, without spin–orbit coupling, though beyond about 20 eV a real band often breaks up into satellites. Levels that DFT puts deeper than 40 eV only keep DFT's energies, and are marked so. A level's make-up is Löwdin's, in the free atoms' orbitals.", "dipole_and_polarisability": "ωB97M-V without its VV10 term, in PySCF, with all electrons in x2c-TZVPPall and diffuse functions. The polarisability is the electronic part alone, from the dipole in small static fields."}, "checks_against_measurements": ["On 13 measured peak cross sections of main-group molecules (etchants, CO2 and halides of Si, Ga, Ge and Sn), BEB on Hartree–Fock's levels is off by a mean of 1.54 Å² (20.6%), and it misses the limits that were set beforehand (20% in values, 50% in their differences, and 85% of those with the right sign). Its mean signed error is -9.8%, and its largest is 3.71 Å². Its differences between related molecules are 38% off, and 10 of the 11 that are clearly not zero have the right sign. On those 13, BEB on G₀W₀'s levels is off by 22.7%, and misses the limits too. On 7 more (alcohols, oxides of nitrogen and C2H2), which are too few to judge, the two are off by 12.5% and 20.6%, or 16.1% and 19.5% with a rough value for SiMe4.", "The rates, and the cross sections away from the peak, aren't checked.", "On 240 measured photoelectron bands up to 20 eV, of 50 small closed-shell molecules with no metal (matched in order), G₀W₀ is off by a mean of 0.24 eV (1.6%) and at most 1.0 eV, which passes the limit of 3% that was set beforehand. On 58 measured first bands of closed shells, many with heavy atoms, G₀W₀ is off by a mean of 0.15 eV (1.3%) and at most 0.5 eV, which passes the limit of 3% that was set beforehand. Radicals' aren't checked.", "On 16 measured polarisabilities (of hydrides, halides, three metallocenes and OsO4), ωB97M-V is off by a mean of 0.31 Å³ (3.6%), which passes the limit of 6% that was set beforehand, as do its trends. It had no case like this one, so this counts as unchecked."], "vertical_ionisation_energy_eV": {"ωB97M-V": 9.05, "PBE0-D3(BJ)": 8.79, "r²SCAN-D4": 8.63, "B2GP-PLYP-D3(BJ)": 8.98}, "Hartree–Fock_orbitals_[binding_eV,kinetic_eV,electrons]": [[10.0, 29.1, 2, "moved to the ionisation energy"], [10.5, 26.0, 4], [12.4, 34.2, 4], [12.8, 32.3, 2], [13.8, 28.2, 4], [14.5, 26.1, 8], [14.9, 24.6, 6], [15.2, 24.3, 2], [15.7, 21.8, 2], [16.6, 23.9, 6], [19.8, 34.1, 2], [24.7, 33.2, 6], [25.2, 34.2, 4], [25.5, 29.4, 2], [29.9, 34.3, 2], [305.1, 435.9, 16]], "BEB_cross_section_Å²": {"10 eV": 0.169, "12 eV": 0.932, "15 eV": 3.03, "20 eV": 9.11, "30 eV": 17.8, "50 eV": 24.7, "70 eV": 26.0, "100 eV": 25.1, "200 eV": 19.6, "500 eV": 11.3, "1000 eV": 6.8}, "its_peak": {"eV": 72, "Å²": 26.0}, "BEB_rate_coefficient_for_Maxwellian_electrons_m³_per_s": {"kT = 2 eV": {"value": 5.6e-16, "with_the_methods'_highest_and_lowest_ionisation_energies": [5.6e-16, 6.4e-16]}, "kT = 3 eV": {"value": 4.7e-15, "with_the_methods'_highest_and_lowest_ionisation_energies": [4.7e-15, 5e-15]}, "kT = 5 eV": {"value": 3.2e-14, "with_the_methods'_highest_and_lowest_ionisation_energies": [3.2e-14, 3.3e-14]}, "kT = 10 eV": {"value": 1.8e-13, "with_the_methods'_highest_and_lowest_ionisation_energies": [1.8e-13, 1.8e-13]}}, "on_G₀W₀'s_levels": {"G₀W₀_levels_[binding_eV,kinetic_eV,electrons,make-up]": [[9.4, 30.2, 2, "72% C 2p"], [9.9, 27.0, 4, "72% C 2p"], [11.5, 34.9, 4, "74% C 2p, 22% H 1s"], [11.9, 32.8, 2, "69% C 2p, 27% H 1s"], [13.0, 28.9, 4, "56% C 2p, 42% H 1s"], [13.6, 26.7, 8, "60% C 2p, 37% H 1s"], [14.0, 25.0, 6, "60% C 2p, 36% H 1s"], [14.2, 24.5, 2, "61% C 2p, 35% H 1s"], [14.6, 23.5, 2, "61% C 2p, 24% H 1s"], [15.3, 21.4, 2, "62% C 2p"], [15.4, 25.2, 4, "67% C 2p, 26% H 1s"], [17.8, 34.9, 2, "41% C 2p, 28% H 1s"], [21.6, 34.2, 6, "51% C 2s, 36% H 1s"], [22.2, 34.9, 4, "47% C 2s, 33% H 1s"], [22.3, 29.3, 2, "49% C 2s, 34% H 1s"], [25.6, 34.9, 2, "66% C 2s"], [279.2, 435.5, 16, "99% C 1s", "DFT's"]], "BEB_cross_section_Å²": {"10 eV": 0.107, "12 eV": 1.13, "15 eV": 4.17, "20 eV": 11.2, "30 eV": 20.8, "50 eV": 28.0, "70 eV": 29.1, "100 eV": 27.9, "200 eV": 21.5, "500 eV": 12.3, "1000 eV": 7.4}, "its_peak": {"eV": 68, "Å²": 29.1}, "BEB_rate_coefficient_for_Maxwellian_electrons_m³_per_s": {"kT = 2 eV": 7e-16, "kT = 3 eV": 5.9e-15, "kT = 5 eV": 4e-14, "kT = 10 eV": 2.1e-13}, "agreement": "Its first level, at 9.43 eV, is 4% above ωB97M-V's vertical ionisation energy without its spin–orbit shift. Its peak is 12% above that on Hartree–Fock's levels, and its rate at kT = 3 eV is 25% above theirs."}, "in_ωB97M-V": {"dipole_moment_D": 0.26, "mean_polarisability_Å³": 21.0}, "atoms_in_ωB97X-D3(BJ)_Å": "Sn 0.000 0.000 0.000; C 0.684 -0.348 1.995; H 0.599 -1.415 2.251; H 1.736 -0.048 2.109; H 0.083 0.227 2.715; C 1.280 -1.056 -1.348; H 2.326 -0.727 -1.253; H 0.965 -0.914 -2.392; H 1.237 -2.132 -1.119; C -1.970 -0.808 -0.190; H -2.666 -0.302 0.496; H -2.346 -0.678 -1.216; H -1.975 -1.883 0.044; C 1.535 2.528 -2.168; C 1.115 2.889 -0.735; C 0.825 4.398 -0.669; C 2.260 2.557 0.233; C -0.158 2.112 -0.345; H 0.734 2.771 -2.885; H 2.437 3.088 -2.466; H 1.760 1.455 -2.263; H -0.010 4.667 -1.337; H 1.706 4.988 -0.973; H 0.549 4.702 0.354; H 3.150 3.172 0.020; H 2.563 1.500 0.149; H 1.961 2.741 1.278; H -0.562 2.521 0.598; H -0.942 2.274 -1.105", "run_times": ["ωB97X-D3(BJ) relaxations of a neutral species, with its vibrations, and its single points in four functionals and with spin–orbit coupling, and its ions at that structure, its Hartree–Fock orbitals and its dipole in small fields, in PySCF (29 atoms): 1,198 s on 16 vCPUs (AMD EPYC).", "ωB97X-D3(BJ) single points of a neutral and its cation, with the neutral's Hartree–Fock orbitals and G0W0 levels, in PySCF (29 atoms): 215 s on 16 vCPUs (AMD EPYC)."]}